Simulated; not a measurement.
{"formula": "Ca5TiSn4(BO3)10", "space_group": "P-1", "property": "band gap", "method": {"name": "HSE06, without phonons or spin–orbit coupling, but for the values that name the coupling", "program": "dft"}, "notes": ["Whether the gap is direct is left open, since the calculated cell is nearly 5 copies of a smaller one, whose bands it folds together.", "The change that spin–orbit coupling makes to the gap is from HSE06 made self-consistent with it."], "values": {"band_gap_eV": 4.99, "gap_type": null, "least_direct_gap_eV": null, "band_gap_with_spin_orbit_eV": 4.99}, "structure": {"cell": {"a": 4.857, "b": 6.029, "c": 18.91, "alpha": 96.89, "beta": 97.36, "gamma": 90.03}, "sites": [["Ca", "1a", 0, 0, 0], ["Ca", "2i", 0.2019, 0.8021, 0.4006], ["Ca", "2i", 0.4033, 0.6017, 0.8044], ["Ti", "1e", 0.5, 0.5, 0], ["Sn", "2i", 0.1039, 0.9011, 0.1995], ["Sn", "2i", 0.3016, 0.6986, 0.6014], ["B", "2i", 0.0437, 0.4754, 0.0936], ["B", "2i", 0.1499, 0.3299, 0.3028], ["B", "2i", 0.247, 0.2733, 0.4955], ["B", "2i", 0.3483, 0.1271, 0.7051], ["B", "2i", 0.4464, 0.076, 0.8976], ["O", "2i", 0.0333, 0.414, 0.8442], ["O", "2i", 0.0569, 0.1623, 0.443], ["O", "2i", 0.0681, 0.1418, 0.7092], ["O", "2i", 0.1303, 0.6539, 0.693], ["O", "2i", 0.1578, 0.633, 0.9565], ["O", "2i", 0.1601, 0.3848, 0.5564], ["O", "2i", 0.242, 0.2165, 0.2429], ["O", "2i", 0.2537, 0.9625, 0.8462], ["O", "2i", 0.2755, 0.9493, 0.1083], ["O", "2i", 0.3201, 0.4578, 0.0848], ["O", "2i", 0.3374, 0.4409, 0.356], ["O", "2i", 0.366, 0.1983, 0.9574], ["O", "2i", 0.4406, 0.0143, 0.6452], ["O", "2i", 0.4653, 0.7611, 0.2416], ["O", "2i", 0.474, 0.7444, 0.5099]], "relaxed_in": "r²SCAN", "starting_structure": "a calculated one from the Materials Project"}, "ground_state": {"method": "r²SCAN", "program": "dft", "energy_above_hull_meV_per_atom": 3, "band_gap_eV": 3.63, "band_gap_with_spin_orbit_eV": 3.63, "magnetic_order": "none"}, "notes_on_the_results": {"on_the_method": {"known_error": "In our tests on 35 oxides of early transition metals to which it gave over 4 eV, HSE06's gap was always wider than the measured one, mostly an edge of absorption, by 1.0 eV on average."}}, "run_times": {"this_property": ["HSE06 single point with band energies, 2 runs (50 atoms, 12 k-points): 29 s (bands at 1 k-point) and 56 s (bands at 8 k-points) on 16 vCPUs (AMD EPYC).", "HSE06+SOC single point with band energies (50 atoms, 12 k-points, bands at 1 k-point): 2.6 min on 32 vCPUs (AMD EPYC).", "Together these used 1.8 vCPU-hours."]}}